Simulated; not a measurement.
{"formula": "KPSeS2", "space_group": "Immm", "property": "band gap", "method": {"name": "HSE06, without phonons or spin–orbit coupling, but for the values that name the coupling", "program": "dft", "known_error": "In our tests on 150 semiconductors to which it gave 1 to 4 eV, HSE06 missed the measured gap by 0.3 eV on average, and was up to about 1 eV too narrow in ionic ones."}, "notes": ["Coordinates of k are in the reciprocal axes of the conventional cell."], "structure": {"cell": {"a": 6.91, "b": 8.161, "c": 9.348}, "sites": [["K", "4g", 0, 0.2545, 0], ["P", "4i", 0, 0, 0.333], ["Se", "4h", 0, 0.2072, 0.5], ["S", "8m", 0.2454, 0, 0.2241]], "relaxed_in": "r²SCAN+rVV10", "starting_structure": "a calculated one, made by putting other elements into a structure from the Materials Project or the Crystallography Open Database and relaxing it with the learned potential PET-OMat"}, "values": {"band_gap_eV": 2.19, "gap_type": "indirect", "valence_top_at": "Γ", "conduction_bottom_at": "zone-boundary point k = (0, 0.5, 0.5)", "least_direct_gap_eV": 2.24, "least_direct_gap_at": "zone-boundary point k = (0, 0.5, 0.5)", "band_gap_with_spin_orbit_eV": 2.19}, "ground_state": {"method": "r²SCAN+rVV10", "program": "dft", "energy_above_hull_meV_per_atom": 12, "band_gap_eV": 1.51, "magnetic_order": "none"}, "notes_on_the_results": {"notes": ["Spin–orbit coupling doesn't change the gap in r²SCAN on this structure, and so is taken not to change HSE06's."]}, "run_times": {"this_property": ["HSE06 single point with band energies (10 atoms, 45 k-points, bands at 5 k-points): 29 s on 16 vCPUs (Intel Xeon).", "r²SCAN single point, 2 runs (10 atoms): 7 s (45 k-points) and 13 s (144 k-points) on 4 vCPUs (Intel Xeon).", "r²SCAN single point with band energies, 3 runs (10 atoms, 45 k-points): from 7 s (bands at 11 k-points) to 34 s (bands at 51 k-points) on 4 vCPUs (Intel Xeon), summing to 65 s.", "r²SCAN+SOC single point with band energies (10 atoms, 45 k-points, with a search for the band edges over many further k-points): 13 s on 16 vCPUs (Intel Xeon).", "Together these used 17 vCPU-minutes.", "Of these, the runs added for a study of the band edges with spin–orbit coupling (methods run: r²SCAN, r²SCAN+SOC) used 9.1 vCPU-minutes.", "A calculation may also rest on runs that weren't added for it."]}}